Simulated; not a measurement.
{"formula": "Ga2GeS", "space_group": "I-42d", "property": "piezoelectric response", "method": {"name": "r²SCAN, from the Berry phases and stresses of strained cells, the Born charges and the vibrations at Γ, at 0 K", "program": "dft", "known_error": "In our tests of r²SCAN on three crystals like wurtzite, d₃₃ was 2 to 20% from the measured one, and a soft crystal's coefficients, or those whose electrons' and atoms' parts largely cancel, can be much further off."}, "notes": ["The coefficients are the independent ones of one domain, in Voigt's notation, with x along a and y in the plane of a and b. e is for a held strain, and d for a free crystal.", "The remaining notes are on the crystal's structure and ground state.", "The gap in r²SCAN is typically 20 to 30% too narrow, by our tests."], "values": {"largest_longitudinal_e_C_per_m2": 0.51, "largest_longitudinal_d_pC_per_N": 5.1, "largest_shear_d_pC_per_N": 9.5, "size_of_hydrostatic_d_pC_per_N": 0.0, "largest_longitudinal_g_mV_m_per_N": 36.4, "largest_thickness_coupling_k2_percent": 1.4, "largest_shear_thickness_coupling_k2_percent": 3.3, "largest_clamped_film_e31f_C_per_m2": 0.46, "largest_harvesting_figure_GPa": 1.7, "e_C_per_m2": {"e14": 0.46, "e36": 0.39}, "d_pC_per_N": {"d14": 9.5, "d36": 7.3}, "elastic_constants_GPa": {"C11": 97.5, "C12": 51.4, "C13": 45.5, "C33": 103, "C44": 48.6, "C66": 53.4}}, "structure": {"cell": {"a": 5.582, "c": 11.331}, "sites": [["Ga", "8d", 0.2438, 0.25, 0.125], ["Ge", "4a", 0, 0, 0], ["S", "4b", 0, 0, 0.5]], "relaxed_in": "r²SCAN", "starting_structure": "a calculated one from the Alexandria database"}, "ground_state": {"method": "r²SCAN", "program": "dft", "energy_above_hull_meV_per_atom": 11, "magnetic_order": "none"}, "notes_on_the_results": {"notes": ["The longitudinal e is largest in size along (x, y, z) = (0.58, 0.58, 0.58), at +0.51 C/m². Of that, +1.04 comes from the electrons with the atoms held, and −0.53 from the atoms' shifts, to which the vibration at 270 cm⁻¹ (60% S, 28% Ga and 12% Ge, by kinetic energy) gives −0.39.", "A plate's most nearly longitudinal thickness vibration has a coupling k² of up to 1.4%, with the plate's normal along (x, y, z) = (0.58, 0.58, 0.57). Along it, the static permittivity with the cell held is 15.3, and the stiffness against stretching is 132 GPa. A shear thickness vibration's k² is up to 3.3%, with the normal along the lattice's [110]. Its motion is along (x, y, z) = (0.00, 0.00, 1.00), with an e of 0.46 C/m² in size and a stiffness at zero field of 48.6 GPa. The static permittivity along that normal is 14.7.", "In a film that its substrate holds in the plane, the transverse coefficient e₃₁,f, which is the charge on its faces for a stretch in the plane, is up to 0.46 C/m² in size, with the film's normal along a. With that normal, e₃₁,f is −0.46 C/m² for a stretch along (x, y, z) = (0.00, 0.71, −0.71), against +0.46 for one across that. Of the −0.46, −0.92 comes from the electrons with the atoms held, and +0.46 from the atoms' shifts, to which the vibration at 270 cm⁻¹ (60% S, 28% Ga and 12% Ge, by kinetic energy) gives +0.51. The harvesting figure e₃₁,f²/ε is up to 1.7 GPa, with the normal along a, where the film's relative permittivity is 14.7.", "In size, the largest longitudinal d is 5.1 pC/N, along (x, y, z) = (0.58, 0.58, 0.58). The largest voltage coefficient g of a plate with electrodes on its faces, which is d over the free crystal's permittivity, both along its normal, is 36.4 mV m/N, along (x, y, z) = (0.58, 0.58, 0.56). The largest shear coefficient of any cut is 9.5 pC/N in size, with the field along a, and the shear in the plane normal to the field. The crystal isn't polar, so an equal pressure on all sides gives no polarisation."]}, "run_times": {"this_property": ["r²SCAN DFPT Γ-point phonons, permittivity and Born charges with their ground state (8 atoms, 147 k-points, 980-point k-mesh for the density and further k-points of its own for the field's response): 72 s on 16 vCPUs (AMD EPYC).", "r²SCAN single point with Berry-phase polarisation, 5 runs (8 atoms, 6×6×6 k-mesh): 24 to 63 s each on 4 vCPUs (AMD EPYC), summing to 3.1 min.", "Together these used 32 vCPU-minutes."]}}